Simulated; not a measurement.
{"formula": "C12H8F2N2", "space_group": "P2_1/c", "property": "orbital make-up of the electronic states", "method": {"name": "r²SCAN+rVV10, with Löwdin's projections of the states", "program": "our DFT code", "known_error": "In our tests on 61 crystals, our DFT code and VASP agreed within 0.05 eV on a centre and 1 point on a share nine times in ten, but another choice of orbitals often changes a share by 10 to 60% of itself, and typically moves a centre by 0.1 eV, or by 0.3 for an early metal's d and 0.7 for a metal's p."}, "notes": ["Our DFT code projects the states on free atoms' orbitals, made orthogonal by Löwdin's method, and our own script averages over energy, so counts and shares are approximate.", "A shell's centre is the mean energy of the middle 80% of its filled states, over all its element's atoms, and its marks are the means around their 10% and 90% points. Its count includes its share of the bonds, so a formally empty shell has one too.", "What a shell has below the lowest energy that is counted, as in the 2s bands of N, O and F, is left out, so its count can be short.", "Energies are from the valence-band top, and states are counted down to −12 eV. A shell may have gaps between its marks, so its centre is a mean and needn't be a level. Weight in a distant band can pull a mark far out, and the centre too.", "The shares of the highest filled and the lowest empty state are means over any states that are degenerate with them. Those within 0.3 eV can differ, since a flatter band nearby can outweigh that state.", "The rest of the states lies in shells that aren't named, such as most elements' outer s, or in no orbital, as between the atoms."], "caution": "The crystal's structure or ground state is in some doubt; see the notes after the results.", "structure": {"cell": {"a": 9.754, "b": 3.652, "c": 12.963, "beta": 95.8}, "sites": [["C", "4e", 0.1159, 0.1176, 0.337], ["C", "4e", 0.1506, 0.5233, 0.9369], ["C", "4e", 0.2115, 0.1244, 0.2653], ["C", "4e", 0.2852, 0.6498, 0.9615], ["C", "4e", 0.3446, 0.5072, 0.7924], ["C", "4e", 0.3825, 0.6435, 0.8912], ["H", "4e", 0.0123, 0.2202, 0.3183], ["H", "4e", 0.1834, 0.2342, 0.1882], ["H", "4e", 0.4193, 0.5053, 0.736], ["H", "4e", 0.4849, 0.749, 0.914], ["N", "4e", 0.0614, 0.5441, 0.0147], ["F", "4e", 0.3212, 0.7124, 0.5567]], "relaxed_in": "r²SCAN+rVV10", "starting_structure": "a measured one from the Crystallography Open Database"}, "values": {"filled_shells": {"C 2p": {"electrons_per_atom": 2.7, "centre_eV": -4.95, "lower_mark_eV": -9.5, "upper_mark_eV": -1.0}, "H 1s": {"electrons_per_atom": 0.7, "centre_eV": -5.83, "lower_mark_eV": -9.8, "upper_mark_eV": -3.3}, "N 2p": {"electrons_per_atom": 3.2, "centre_eV": -4.2, "lower_mark_eV": -8.4, "upper_mark_eV": -0.1}, "F 2p": {"electrons_per_atom": 5.2, "centre_eV": -6.23, "lower_mark_eV": -9.5, "upper_mark_eV": -3.4}}, "shares_within_0.3_eV_of_the_valence_band_top_percent": {"N 2p": 53, "C 2p": 31, "F 2p": 1, "H 1s": 1, "the rest": 14}, "shares_within_0.3_eV_of_the_conduction_band_bottom_percent": {"N 2p": 48, "C 2p": 47, "F 2p": 1, "the rest": 3}, "shares_of_the_highest_filled_state_percent": {"C 2p": 85, "N 2p": 12, "F 2p": 2, "the rest": 1}, "shares_of_the_lowest_empty_state_percent": {"N 2p": 49, "C 2p": 47, "F 2p": 1, "the rest": 3}}, "ground_state": {"method": "r²SCAN+rVV10", "program": "our DFT code", "energy_above_hull_meV_per_atom": 386, "magnetic_order": "none"}, "notes_on_the_results": {"notes": ["The remaining notes are on the crystal's structure and ground state.", "In our tests on crystals of molecules, so narrow a gap in r²SCAN+rVV10 was typically 25 to 40% narrower than HSE06's, which may itself be too narrow."]}, "run_times": {"this_property": ["Our DFT code, r²SCAN+rVV10 single point with density of states (48 atoms, 63 k-points, 450-point k-mesh for the density of states): 64 s on 16 vCPUs (AMD EPYC)."]}}